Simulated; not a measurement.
{"formula": "Sr2Pd4Zn3Sn", "space_group": "P-4m2", "property": "Bader charges", "method": {"name": "r²SCAN, with Bader's analysis of the density", "program": "our DFT code", "known_error": "In our tests on over 100 crystals, our DFT code's and VASP's mean charges of an element differed by 0.01 e in the median, and by about 0.3 e at most, in perchlorates, where our DFT code's match a calculation with all the electrons."}, "notes": ["Sites are numbered by element in the order of the structure's list, and are given only where an element's atoms differ by 0.05 e or more.", "A Bader charge is not an oxidation state: in a salt it's usually smaller, and in an alloy it also counts how the atoms share the space.", "Our own script averages the atoms' charges, and gives any maximum of the density on a bond between two like atoms of a non-metal or metalloid to those atoms.", "Electrons between the atoms, as in an electride, count as an atom's unless the density has a maximum there.", "The values leave out spin–orbit coupling."], "structure": {"cell": {"a": 4.381, "c": 10.668}, "sites": [["Sr", "2g", 0, 0.5, 0.237], ["Pd", "1a", 0, 0, 0], ["Pd", "1b", 0.5, 0.5, 0], ["Pd", "2g", 0, 0.5, 0.639], ["Zn", "1c", 0.5, 0.5, 0.5], ["Zn", "2g", 0, 0.5, 0.8774], ["Sn", "1d", 0, 0, 0.5]], "relaxed_in": "r²SCAN", "starting_structure": "a calculated one from the Alexandria database"}, "values": {"mean_charges_e": {"Sr": 1.42, "Pd": -0.86, "Zn": 0.12, "Sn": 0.22}, "charges_of_unlike_sites_e": {"Pd1": -0.67, "Pd2": -0.67, "Pd3": -1.04, "Zn1": 0.2, "Zn2": 0.09}, "mean_basin_volumes_Å3": {"Sr": 18.8, "Pd": 23.8, "Zn": 16.4, "Sn": 22.9}}, "ground_state": {"method": "r²SCAN", "program": "our DFT code", "energy_above_hull_meV_per_atom": 72, "magnetic_order": "none"}, "run_times": {"this_property": ["Our DFT code, r²SCAN single point with Bader charges (10 atoms, 432 k-points): 37 s on 4 vCPUs (AMD EPYC)."]}}